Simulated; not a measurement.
{"formula": "La2GaSb", "space_group": "Cmcm", "property": "plasma frequency and Fermi velocity", "method": {"name": "r²SCAN+rVV10", "program": "The DFT code and BoltzTraP2 26.3.1", "known_error": "In our tests on 28 metals, its plasma frequencies missed the measured ones by 13% in the median and were mostly too high, most of all in the magnets Fe and FeSn, at 1.7 and 2.6 times the measured."}, "notes": ["BoltzTraP2 interpolated the bands from 983 irreducible k-points. The sums over the Fermi surface are at 300 K, without spin–orbit coupling. The plasma frequency is Drude's, unscreened. All electrons are taken to have one mean free path λ, which isn't calculated. Correlations that make electrons heavier are left out."], "structure": {"cell": {"a": 4.651, "b": 24.846, "c": 4.445}, "sites": [["La", "4c", 0, 0.0593, 0.25], ["La", "4c", 0, 0.3179, 0.25], ["Ga", "4c", 0, 0.4668, 0.25], ["Sb", "4c", 0, 0.1877, 0.25]], "relaxed_in": "r²SCAN+rVV10", "starting_structure": "a calculated one from the Alexandria database"}, "values": {"plasma_frequency_eV": 1.99, "rms_fermi_velocity_1e5_m_per_s": 3.27, "resistivity_times_mean_free_path_1e-16_ohm_m2": 42.9, "lowest_plasma_frequency_eV": 0.74, "highest_plasma_frequency_eV": 2.45, "resistivity_times_mean_free_path_along_best_axis_1e-16_ohm_m2": 29.0, "resistivity_times_mean_free_path_along_worst_axis_1e-16_ohm_m2": 280}, "ground_state": {"method": "r²SCAN+rVV10", "program": "dft", "energy_above_hull_meV_per_atom": 54, "magnetic_order": "none"}, "notes_on_the_results": {"notes": ["The plasma frequency is 2.45 eV along c, 2.31 along a and 0.74 along b, with a root mean square of 1.99. On their own k-mesh, these sums have 0.45 states per eV and atom at the Fermi level.", "The resistivity times λ is 29.0 × 10⁻¹⁶ Ω m² along c, 31.3 along a and 280 along b, with a harmonic mean of 42.9."]}, "run_times": {"this_property": ["r²SCAN+rVV10 single point with band energies, 7 runs (8 atoms, 243 k-points): from 9 s (bands at 68 k-points) to 33 s (bands at 983 k-points) on 16 vCPUs, summing to 2.4 min.", "BoltzTraP2, band interpolation and Boltzmann transport, 4 runs (8 atoms, 6 bands): from 3 s (68 irreducible k-points) to 8 s (983 irreducible k-points) on 4 vCPUs (AMD EPYC), summing to 18 s.", "Together these used 39 vCPU-minutes."]}}